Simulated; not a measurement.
{"formula": "NiIr5Zn6", "space_group": "Cmmm", "property": "electric field gradients and quadrupole couplings", "method": {"name": "r²SCAN", "program": "dft", "known_error": "In our tests on 74 crystals, 83 quadrupole couplings of various elements lay typically 10% from the measured ones, and within 25% four times in five, though small ones can be far off."}, "notes": ["Spin–orbit coupling is left out, which can move the gradients at and beside Ir. In our tests it moved some heavy elements' by next to nothing, and Bi's in Bi₂Se₃ by over half."], "caution": "Some of these results are doubtful; see the notes after them.", "values": {"sites": null}, "structure": {"cell": {"a": 4.211, "b": 12.632, "c": 5.987}, "sites": [["Ni", "2a", 0, 0, 0], ["Ir", "2d", 0, 0, 0.5], ["Ir", "4i", 0, 0.334, 0], ["Ir", "4j", 0, 0.3346, 0.5], ["Zn", "4l", 0, 0.5, 0.2433], ["Zn", "8n", 0, 0.1648, 0.2481]], "relaxed_in": "r²SCAN", "starting_structure": "a calculated one from the Alexandria database"}, "ground_state": {"method": "r²SCAN", "program": "dft", "energy_above_hull_meV_per_atom": 49, "magnetic_order": "none"}, "notes_on_the_results": {"notes": ["The gradients are for atoms at rest. Vzz is the tensor's principal value of largest size, in 10²¹ V/m², and η its asymmetry. C_Q is the size of eQVzz/h, for ¹⁹¹Ir, which has spin 3/2 and Q = +816 mb (Stone, IAEA, INDC(NDS)-0833, 2021). A site's number counts its element's sites in the structure's order. None is given as a value, since a gradient at Ir didn't settle.", "At Ir1, Vzz = +8.41 along c and η = 0.35, so ¹⁹¹Ir has C_Q = 166 MHz and its NQR line at 84.6 MHz.", "At Ir2, Vzz = −3.84 along c and η = 0.12, so ¹⁹¹Ir has C_Q = 75.7 MHz and its NQR line at 37.9 MHz. A coarser mesh of k-points changes it by 18%.", "The gradient at Ir3 didn't settle, since its Vzz of about −1.92 changes by 0.65 on a coarser mesh of k-points.", "By Löwdin's projections, Ir1's d orbitals hold 8.48 electrons, and dxy + dx²−y² − (dxz + dyz)/2 − dz² is −0.08, with z along the axis of Vzz; Ir2's d orbitals hold 8.49 electrons, and dxy + dx²−y² − (dxz + dyz)/2 − dz² is +0.02, with z along the axis of Vzz. These counts move charge from anions to cations, so they compare only between sites with like neighbours, and to about 0.03 electron. A positive imbalance makes Vzz more positive, but uneven p orbitals, which aren't counted, often outweigh it.", "Vzz at other sites: Ni −0.61 (with η = 0.85, so of unsure sign), Zn1 +2.36, Zn2 +1.70.", "At another element's site that isn't called unsure, a coarser mesh of k-points may change the gradient by up to a quarter, or by 0.04 × 10²¹ V/m² where it is small."]}, "run_times": {"this_property": ["r²SCAN single point with electric field gradients (12 atoms, 1,200 k-points, 800 eV cutoff): 98 s on 16 vCPUs (AMD EPYC).", "r²SCAN single point with electric field gradients (12 atoms, 540 k-points, 800 eV cutoff): 4.1 min on 4 vCPUs (Intel Xeon).", "r²SCAN single point (12 atoms, 540 k-points): 77 s on 4 vCPUs (Intel Xeon).", "Together these used 48 vCPU-minutes."]}}